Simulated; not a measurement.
{"formula": "CuMn2(PO4)3", "space_group": "P-1", "property": "magnetic ground state among collinear orders", "method": {"name": "r²SCAN+U (U = 1.7 eV on Mn)", "program": "dft", "known_error": "On oxides and halides with a U in our tests, it told rightly whether a magnet has a net moment or is an antiferromagnet in 158 of 184, missed measured ordered moments by 0.3 μB on average, and gave an order to 10 of 11 that really have none. Its competing phases and elements may have used any of our builds. Put on one zero, their energies agreed within 0.13 meV per atom in nine of ten, but about one magnetic run in fifty ended in another state."}, "notes": ["The moments are spins alone, and a site's is that within a sphere whose radius is about 0.4 of its atom's shortest bond.", "A label such as Cu1 counts that element's sites, in the structure's order.", "r²SCAN binds monovalent Cu in oxides too weakly against divalent Cu and the metal, by about 0.1 eV for each Cu atom in our test against measurement. So it makes Cu₂O unstable against CuO and Cu, though the real one is stable.", "With a U, an order of the d orbitals can distort a crystal far more than it really does."], "caution": "Some of these results are doubtful; see the notes after them.", "values": {"magnetic_order": "ferrimagnetic", "kind_of_order_is_decided_in_this_method": false, "net_moment_μB_per_formula_unit": 7.0, "magnetisation_T": 0.39, "site_moments_μB": {"Cu1": 0.7, "Cu2": -0.73, "Mn2": 2.54, "Mn1": 3.3, "O2": 0.04, "O4": 0.04, "O7": -0.05}, "list_of_orders": [{"order": "the ground state's order (spins opposed in none of the Cu1–Mn2 pairs at 2.97 Å, all of the Cu2–Mn1 pairs at 3.04 Å and none of the Mn1–Mn2 pairs at 4.35 Å)", "energy_meV_per_magnetic_atom": -4.6}, {"order": "Cu opposed to Mn (spins opposed in all of the Cu1–Mn2 pairs at 2.97 Å, all of the Cu2–Mn1 pairs at 3.04 Å and none of the Mn1–Mn2 pairs at 4.35 Å)", "energy_meV_per_magnetic_atom": -3.9}, {"order": "spins opposed in half of the Cu1–Mn2 pairs at 2.97 Å, half of the Cu2–Mn1 pairs at 3.04 Å and all of the Mn1–Mn2 pairs at 4.35 Å", "energy_meV_per_magnetic_atom": -3.3}, {"order": "parallel spins", "energy_meV_per_magnetic_atom": 0}]}, "structure": {"cell": {"a": 8.076, "b": 8.341, "c": 8.351, "alpha": 60.43, "beta": 61.3, "gamma": 87.26}, "sites": [["Cu", "1a", 0, 0, 0], ["Cu", "1e", 0.5, 0.5, 0], ["Mn", "2i", 0.0603, 0.3525, 0.2953], ["Mn", "2i", 0.4307, 0.1385, 0.7166], ["P", "2i", 0.2425, 0.0472, 0.1985], ["P", "2i", 0.2601, 0.7627, 0.7699], ["P", "2i", 0.2755, 0.4763, 0.4661], ["O", "2i", 0.0552, 0.689, 0.8366], ["O", "2i", 0.0729, 0.8843, 0.3946], ["O", "2i", 0.0945, 0.4917, 0.6326], ["O", "2i", 0.2228, 0.0931, 0.9991], ["O", "2i", 0.2365, 0.919, 0.8298], ["O", "2i", 0.2533, 0.2324, 0.1964], ["O", "2i", 0.2623, 0.4888, 0.2817], ["O", "2i", 0.2939, 0.2725, 0.5902], ["O", "2i", 0.3347, 0.6072, 0.8909], ["O", "2i", 0.392, 0.8651, 0.5234], ["O", "2i", 0.4444, 0.0147, 0.1518], ["O", "2i", 0.4547, 0.6338, 0.3488]], "relaxed_in": "r²SCAN+U (U = 1.7 eV on Mn)", "starting_structure": "a calculated one from the Alexandria database"}, "ground_state": {"method": "r²SCAN+U", "program": "dft", "energy_above_hull_meV_per_atom": 50}, "notes_on_the_results": {"notes": ["By their coarse meshes of k-points, the list's energies can be several meV off.", "The crystal's relaxation moved far from the starting structure.", "The crystal's relaxation began in space group R-3c with 36 atoms in the primitive cell, and didn't keep that symmetry.", "The magnetic order is undecided, since the lowest states are too close to rank with confidence. One of them has opposed spins and no net moment, and the values are for another. Spins are parallel out to 2.97 Å, and opposed in all of the Cu2–Mn1 pairs at 3.04 Å and in none of the Mn1–Mn2 pairs at 4.35 Å.", "This is the lowest state found from 36 collinear starts. The list's distances and energies, per Cu or Mn atom, are from rougher runs with fewer k-points, on one structure close to the final one. With the two compared states relaxed and with the full k-points, this state lies 4.6 meV per Cu or Mn atom below parallel spins. The comparison of the orders leaves out another run of the search, which is antiferromagnetic, with a net 0.0 μB per formula unit, and lies 0.1 meV per Cu or Mn atom above this state, though it has 74% of this state's k-points. The list leaves out further states, from −2.0 up.", "Parallel spins gain 50 meV per Cu or Mn atom by a distortion that changes the crystal's symmetry, to which an opposed order led, and the comparison allows for that.", "The electrons with a U may settle in several states, and this is the lowest that a search found in this cell. The orbitals with a U have less symmetry than the starting structure, and the atoms were free to follow. A run that starts from free atoms' orbitals, with high parallel spins, ends instead in a metal. That lies 3 meV per atom above the lowest state that a search of the orbitals finds, with both on a starting guess that a learned potential had relaxed and DFT hadn't.", "The crystal has moments on Cu, which has no U, and in our tests on such compounds the gap in r²SCAN+U was typically a third of HSE06's."]}}